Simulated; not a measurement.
{"formula": "Au3ZnSb2", "space_group": "I4/mmm", "property": "plasma frequency and Fermi velocity", "method": {"name": "r²SCAN", "program": "The DFT code and BoltzTraP2 26.3.1", "known_error": "In our tests on 28 metals, its plasma frequencies missed the measured ones by 13% in the median and were mostly too high, most of all in the magnets Fe and FeSn, at 1.7 and 2.6 times the measured."}, "notes": ["BoltzTraP2 interpolated the bands from 918 irreducible k-points. The sums over the Fermi surface are at 300 K, without spin–orbit coupling. The plasma frequency is Drude's, unscreened. All electrons are taken to have one mean free path λ, which isn't calculated. Correlations that make electrons heavier are left out."], "values": {"plasma_frequency_eV": 7.97, "rms_fermi_velocity_1e5_m_per_s": 11.4, "resistivity_times_mean_free_path_1e-16_ohm_m2": 9.28, "lowest_plasma_frequency_eV": 7.89, "highest_plasma_frequency_eV": 8.01, "resistivity_times_mean_free_path_along_best_axis_1e-16_ohm_m2": 8.9, "resistivity_times_mean_free_path_along_worst_axis_1e-16_ohm_m2": 9.48}, "structure": {"cell": {"a": 3.975, "c": 16.618}, "sites": [["Au", "2a", 0, 0, 0], ["Au", "4e", 0, 0, 0.3412], ["Zn", "2b", 0, 0, 0.5], ["Sb", "4e", 0, 0, 0.1623]], "relaxed_in": "r²SCAN", "starting_structure": "a calculated one from the Alexandria database"}, "ground_state": {"method": "r²SCAN", "program": "dft", "energy_above_hull_meV_per_atom": 111, "magnetic_order": "none"}, "notes_on_the_results": {"notes": ["The plasma frequency is 8.01 eV in the ab plane and 7.89 along c, with a root mean square of 7.97. On their own k-mesh, these sums have 0.41 states per eV and atom at the Fermi level.", "The resistivity times λ is 9.48 × 10⁻¹⁶ Ω m² in the ab plane and 8.90 along c, with a harmonic mean of 9.28."]}, "run_times": {"this_property": ["r²SCAN single point with band energies, 2 runs (6 atoms, 400 k-points): 16 s (bands at 65 k-points) and 23 s (bands at 157 k-points) on 4 vCPUs (Intel Xeon).", "r²SCAN single point with band energies, 5 runs (6 atoms, 400 k-points): from 12 s to 17 s (both of those: bands at 320 k-points) on 16 vCPUs (Intel Xeon), summing to 69 s.", "BoltzTraP2, band interpolation and Boltzmann transport, 4 runs (6 atoms, 6 bands): from 14 s (65 irreducible k-points) to 22 s (918 irreducible k-points) on 4 vCPUs (AMD EPYC), summing to 68 s.", "Together these used 26 vCPU-minutes."]}}